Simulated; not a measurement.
{"formula": "SrYAl", "space_group": "Cmcm", "property": "relaxed structure and formation energy", "method": {"name": "r²SCAN", "program": "dft", "known_error": "On alloys and other crystals with few anions or none in our tests, it missed measured formation enthalpies by 0.05 eV per atom and volumes by 1.5% on average. Its competing phases and elements may have used any of our builds. Put on one zero, their energies agreed within 0.13 meV per atom in nine of ten, but about one magnetic run in fifty ended in another state."}, "notes": ["A learned potential took the relaxation's first steps, and DFT finished it. No distortion of lower symmetry was looked for, except any that an order of spins or orbitals brings, so the crystal may be unstable against one.", "The hull is built from a list of measured and predicted phases of these elements, in the same method. Most of those were relaxed by a learned potential and then loosely by DFT, which in a few left the potential's cell as it was.", "In our tests the cohesive energies of 22 transition metals missed by 0.4 eV per atom on average, and a compound carries its elements' errors in proportion.", "The states at the Fermi level are averaged over about 0.1 eV.", "The formation energy is relative to fcc Sr (ferromagnetic in r²SCAN, unlike the real metal; the moments lower that metal by about 8 meV per Sr atom), hcp Y (ferromagnetic in r²SCAN, unlike the real metal; the moments lower that metal by about 40 meV per Y atom) and fcc Al.", "Our list of phases has no other structure of this formula, so none was compared.", "r²SCAN can give a metal moments that are too large, or that the real one lacks, and can choose the wrong order."], "caution": "Some of these results are doubtful; see the notes after them.", "structure": {"cell": {"a": 4.415, "b": 23.007, "c": 4.21}, "sites": [["Sr", "4c", 0, 0.1823, 0.25], ["Y", "4c", 0, 0.4364, 0.25], ["Al", "4c", 0, 0.0354, 0.25]], "relaxed_in": "r²SCAN", "before_relaxation": {"source": "a calculated one from the Alexandria database", "space_group": "Cmcm", "cell": {"a": 4.358, "b": 23.014, "c": 4.194}, "sites": [["Sr", "4c", 0, 0.1832, 0.25], ["Y", "4c", 0, 0.4341, 0.25], ["Al", "4c", 0, 0.0357, 0.25]]}}, "values": {"formation_energy_eV_per_atom": -0.245, "energy_above_hull_meV_per_atom": 74, "cohesive_energy_eV_per_atom": 3.41, "band_gap_eV": 0.0, "states_at_fermi_level_per_eV_per_atom": 0.71, "unenhanced_sommerfeld_coefficient_mJ_per_K2_per_mol_of_atoms": 1.68, "density_g_per_cm3": 3.16, "volume_Å3_per_atom": 35.63, "magnetic_order": "ferromagnetic", "kind_of_order_is_decided_in_this_method": false, "net_moment_μB_per_formula_unit": 0.85, "dimensions_of_bonding": 3, "is_polar": false, "nearest_neighbours_Å": {"Al–Al": 2.66, "Y–Al": 3.12, "Sr–Al": 3.38}, "neighbours": {"Sr": "1 Al at 3.38 Å, 4 Y at 4.09 Å and 8 Sr (2 at 4.21, 4 at 4.36 and 2 at 4.41 Å)", "Y": "6 Al (4 at 3.12 and 2 at 3.17 Å), 2 Y at 3.61 Å and 4 Sr at 4.09 Å", "Al": "2 Al at 2.66 Å (105° apart), 6 Y (4 at 3.12 and 2 at 3.17 Å) and 1 Sr at 3.38 Å"}, "lowest_mixture_of_other_formulas": [{"formula": "YAl", "space_group": "Pbcm", "share_of_atoms": 0.667, "formation_energy_eV_per_atom": -0.479, "structure_is_by_analogy": true}, {"formula": "Sr", "share_of_atoms": 0.333}], "energy_above_that_mixture_meV_per_atom": 74}, "notes_on_the_results": {"notes": ["The magnetic order is undecided, since the lowest states are too close to rank with confidence."]}, "run_times": {"relaxation_and_ground_state": ["The learned potential PET-MAD, first guess at the structure, which DFT may not use (6 atoms): 21 s on 4 vCPUs (Intel Xeon).", "r²SCAN single point, 7 runs (6 atoms): from 10 s (42 k-points, spin-polarised) to 43 s (270 k-points, spin-polarised, light settings) on 4 vCPUs, summing to 2.5 min.", "r²SCAN single point, 7 runs (spin-polarised, light settings): from 10 s (12 atoms, 100 k-points) to 81 s (24 atoms, 60 k-points) on 16 vCPUs (AMD EPYC), summing to 3.3 min.", "r²SCAN relaxation, 5 runs (spin-polarised): from 22 s (12 atoms, 98 k-points, 6 steps) to 51 s (6 atoms, 480 k-points, 5 steps) on 16 vCPUs (AMD EPYC), summing to 2.7 min.", "r²SCAN single point with band energies, 2 runs (6 atoms, 480 k-points, bands at 214 k-points, spin-polarised): 26 to 34 s each on 16 vCPUs (AMD EPYC).", "Together these used 2.0 vCPU-hours."]}}